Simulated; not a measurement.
{"formula": "SrMnCuAs2", "space_group": "I-4m2", "property": "magnetic ground state among collinear orders", "method": {"name": "r²SCAN", "program": "dft", "known_error": "On metals of V to Ni other than oxides and halides in our tests, it told rightly whether a magnet has a net moment or is an antiferromagnet in 82 of 96, made strong magnets' net moments 14% too large on average, and gave moments to 13 of 22 that have no magnetic order. Its competing phases and elements may have used any of our builds. Put on one zero, their energies agreed within 0.13 meV per atom in nine of ten, but about one magnetic run in fifty ended in another state."}, "notes": ["The moments are spins alone, and a site's is that within a sphere whose radius is about 0.4 of its atom's shortest bond.", "The polarisation is averaged over about 0.1 eV.", "r²SCAN can give a metal moments that are too large, or that the real one lacks, and can choose the wrong order."], "caution": "Some of these results are doubtful; see the notes after them.", "structure": {"cell": {"a": 4.058, "c": 12.503}, "sites": [["Sr", "2a", 0, 0, 0], ["Mn", "2c", 0, 0.5, 0.25], ["Cu", "2d", 0, 0.5, 0.75], ["As", "4e", 0, 0, 0.365]], "relaxed_in": "r²SCAN", "starting_structure": "a calculated one from the Alexandria database"}, "values": {"magnetic_order": "ferromagnetic", "kind_of_order_is_decided_in_this_method": true, "net_moment_μB_per_formula_unit": 4.0, "magnetisation_T": 0.45, "site_moments_μB": {"Sr": 0.04, "Mn": 3.8, "As": -0.08}, "spin_polarisation_at_fermi_level_percent": 100, "whole_band_gap_of_the_insulating_spin_eV": 0.63, "list_of_orders": [{"order": "parallel spins", "energy_meV_per_magnetic_atom": 0}, {"order": "spins opposed in 1/4 of the Mn–Mn pairs at 4.06 Å and 1/4 at 6.88 Å", "energy_meV_per_magnetic_atom": 60}, {"order": "spins opposed in half of the Mn–Mn pairs at 4.06 Å and half at 6.88 Å", "energy_meV_per_magnetic_atom": 80}, {"order": "spins opposed in none of the Mn–Mn pairs at 4.06 Å and all at 6.88 Å", "energy_meV_per_magnetic_atom": 97}, {"order": "spins opposed in all of the Mn–Mn pairs at 4.06 Å and half at 6.88 Å", "energy_meV_per_magnetic_atom": 128}]}, "ground_state": {"method": "r²SCAN", "program": "dft", "energy_above_hull_meV_per_atom": 13}, "notes_on_the_results": {"notes": ["By their coarse meshes of k-points, the list's energies can be several meV off.", "This is the lowest state found from five collinear starts. The list's distances and energies, per Mn, are from rougher runs with fewer k-points, on the structure relaxed from parallel spins. With the two compared states relaxed and with the full k-points, the best other state of short period (spins opposed in half of the pairs at 4.06 Å and half at 6.88 Å) lies 81 meV per Mn higher. An order that turns over less often, as with two layers up and two down, or unevenly, as with one spin in four, lies closer to parallel spins, at +60 meV per Mn in the rougher runs, but isn't counted as the best other state.", "It is a half-metal, with its gap in the minority spin."]}}